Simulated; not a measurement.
{"formula": "La2Rh4CuSb3", "space_group": "P-4m2", "property": "optical response and colour of a metal", "method": {"name": "r²SCAN", "program": "dft", "known_error": "In our tests on 21 metals, its reflectance near 633 nm missed the measured one by 4 percentage points in the median, but by 19 to 28 in copper, TiN and AuAl₂, and in an earlier test by 38 in VN."}, "notes": ["The spectrum is that of independent particles, without local fields or spin–orbit coupling. The free electrons' damping isn't calculated, but taken as 0.1 eV. The transitions between bands are smeared by 0.1 eV, and their lifetimes, which would smooth peaks and dips, are left out.", "A reflectance is a flat surface's at normal incidence, and the colour is that of its mirror reflection in daylight. They and ε are means over polarisations. The film is free-standing and has that mean ε, and the sunlight is AM1.5G. The sphere is far smaller than the wavelength, and a value for a range is a mean over photon energy.", "r²SCAN misplaces the f levels of La, so the transitions from or to them are unreliable.", "The lowest plasmon is taken as the first energy at which ε₁ rises through zero with an ε₂ under 2, or under 5 if that zero is sharp. The strongest peak of energy loss can lie far higher. Over 8 eV ε₁ often grazes zero, so the plasmon can be many eV wide, and another zero could have counted. Its energy hasn't been tested against measurement."], "values": {"unscreened_plasma_energy_of_free_electrons_eV": 2.93, "least_unscreened_plasma_energy_over_polarisations_eV": 2.04, "polarisation_of_plasmon_and_onset": "across c", "lowest_plasmon_eV": 13.75, "interband_onset_eV": null, "reflectance_percent": {"450 nm": 47, "550 nm": 48, "633 nm": 49, "650 nm": 50}, "permittivity_at_633_nm": {"ε1": 1.4, "ε2": 16}, "interband_ε2": {"0.5 eV": 41, "0.75 eV": 44, "1 eV": 35, "1.25 eV": 24, "1.5 eV": 20, "2 eV": 15, "3 eV": 11, "5 eV": 7.3}, "colour_CIELAB": {"L*": 75, "a*": 0, "b*": 1, "C*": 1}, "sunlight_absorbed_by_an_opaque_piece_percent": 48, "daylight_through_a_10_nm_film_percent": 29, "width_of_hyperbolic_range_eV": 0.0, "absorption_of_a_small_sphere_in_water_um2_per_um3": {"400 to 700 nm": 18, "700 to 1350 nm": 6.2}, "mean_interband_ε2_from_800_to_2500_nm": 33}, "structure": {"cell": {"a": 4.389, "c": 10.738}, "sites": [["La", "2g", 0, 0.5, 0.2629], ["Rh", "1a", 0, 0, 0], ["Rh", "1b", 0.5, 0.5, 0], ["Rh", "2g", 0, 0.5, 0.6263], ["Cu", "1c", 0.5, 0.5, 0.5], ["Sb", "1d", 0, 0, 0.5], ["Sb", "2g", 0, 0.5, 0.8643]], "relaxed_in": "r²SCAN", "starting_structure": "a calculated one from the Alexandria database"}, "ground_state": {"method": "r²SCAN", "program": "dft", "energy_above_hull_meV_per_atom": 0, "magnetic_order": "none"}, "notes_on_the_results": {"notes": ["The free electrons' plasma energy is 2.93 eV (3.3 across c and 2.0 along c). The plasmon is given for light polarised across c, where the crystal conducts best. That polarisation's ε₁ first rises through zero at 0.72 eV, but with an ε₂ of 34 that is too damped to count as a plasmon. The lowest zero that is sharp, or has little loss, is the plasmon at 13.75 eV.", "For light polarised across c, the ε₂ of the transitions between bands is already over 1 at 0.3 eV, the lowest energy that is looked at, so no onset is given. A clear window, in which it stays under 1 just above the plasmon, is looked for only where the plasmon lies under 5 eV.", "At 633 nm, by axis, ε is 2.6 + 15i across c and −0.96 + 17i along c. Depending on the polarisation, it reflects 47% across c and 52% along c, a contrast of 5 points.", "The absorption of a small sphere of it in water has no strong, clear peak between 0.5 and 5 eV, but rises to 52 μm² per μm³ by 5 eV. The sphere's plasmon needs ε₁ near −3.5 and a small ε₂.", "From 1.13 eV to 2.79 eV, ε₁ is negative for one polarisation and positive for another, and that is the widest of several such stretches. But to count as hyperbolic it has to be larger in size than ε₂ in both, and no such range is 0.05 eV wide. Within that stretch it comes nearest at 1.40 eV, where ε is 2.1 + 21i across c and −3.2 + 24i along c."]}, "run_times": {"this_property": ["r²SCAN single point with independent-particle optics (10 atoms, 294 k-points, 147-point k-mesh for the optics, 183 bands, k·p interpolation between the k-points): 2.1 min on 4 vCPUs (AMD EPYC)."]}}